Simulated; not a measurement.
{"formula": "PtAs2", "space_group": "Pa-3", "property": "the gap and the moments in a hybrid functional", "method": {"name": "a hybrid functional, starting from the crystal as relaxed in r²SCAN", "program": "dft", "settings": {"hybrid": "r2SCANh"}, "run_in": "r²SCANh", "as_run": ["The DFT code calculated the crystal as relaxed in r²SCAN, with no atom moved, in r²SCANh, which has 10% exact exchange at every range, with the rest of exchange and correlation from r²SCAN."], "in_general": "Bands and any moments are made self-consistent in the hybrid from the ground state's magnetic order, with atoms held and without spin–orbit coupling. The less a crystal screens, the more exact exchange it needs. In our tests against 125 nonmagnetic solids' measured gaps, HSE06 was mostly nearer where PBE0 gave under 5 eV, which averaged 0.5 too wide. PBE0 was nearer above. Beyond 6.5 eV both fell short. The DFT code gives the levels and the moments, and our own scripts find the band edges among them."}, "notes": ["The DFT code calculated the crystal as relaxed in r²SCAN, with no atom moved, in r²SCANh, which has 10% exact exchange at every range, with the rest of exchange and correlation from r²SCAN."], "values": {"band_gap_by_r²SCANh_in_eV": 0.69}, "structure": {"cell": {"a": 6.009}, "sites": [["Pt", "4a", 0, 0, 0], ["As", "8c", 0.384, 0.384, 0.384]], "relaxed_in": "r²SCAN", "starting_structure": "a measured one from the Crystallography Open Database"}, "notes_on_the_results": {"notes": ["Band gap (r²SCANh): 0.69 eV, indirect, from a point near k = (0.37, 0.37, 0) to R. The least direct gap is 1.48 eV, at R. r²SCAN's own gap is 0.36 eV, and its least direct gap is 1.12 eV. Here k is in the reciprocal axes of the conventional cell."]}, "run_times": {"this_calculation": ["r²SCANh single point (12 atoms, 5×5×5 k-mesh): 65 s on 16 vCPUs (Intel Xeon).", "r²SCANh single point with band energies (12 atoms, 5×5×5 k-mesh, bands at 3 k-points): 75 s on 16 vCPUs (AMD EPYC).", "Together these used 37 vCPU-minutes."]}}